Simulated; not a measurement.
{"formula": "Ca2Pd4AgSn3", "space_group": "P-4m2", "property": "orbital make-up of the electronic states", "method": {"name": "r²SCAN, with Löwdin's projections of the states", "program": "our DFT code", "known_error": "In our tests on 61 crystals, our DFT code and VASP agreed within 0.05 eV on a centre and 1 point on a share nine times in ten, but another choice of orbitals often changes a share by 10 to 60% of itself, and typically moves a centre by 0.1 eV, or by 0.3 for an early metal's d and 0.7 for a metal's p."}, "notes": ["Our DFT code projects the states on free atoms' orbitals, made orthogonal by Löwdin's method, and our own script averages over energy, so counts and shares are approximate.", "A shell's centre is the mean energy of the middle 80% of its filled states, over all its element's atoms, and its marks are the means around their 10% and 90% points. Its count includes its share of the bonds, so a formally empty shell has one too.", "Energies are from the Fermi level, and states are counted down to −12 eV, or −17 for Sn 5s and Sn 5p. A shell may have gaps between its marks, so its centre is a mean and needn't be a level. Weight in a distant band can pull a mark far out, and the centre too.", "Densities of states are of both spins, and are converged to about 5%, except beside narrow peaks and in dips. Those at the Fermi level are averaged over about 0.1 eV, so beside a steep edge they take in its tail.", "The rest of the states lies in shells that aren't named, such as most elements' outer s, or in no orbital, as between the atoms. Most metals' empty p shells aren't projected on, so their neighbours' counts and shares take in part of that weight.", "The empty d shell of Ca is projected on for the shares, and not for the counts.", "The d shell of Ca is wide enough to take in part of the neighbours' states, so its weight at the Fermi level can be too high.", "These states are calculated without spin–orbit coupling, which would split Sn 5p."], "values": {"filled_shells": {"Pd 4d": {"electrons_per_atom": 9.4, "centre_eV": -3.2, "lower_mark_eV": -4.6, "upper_mark_eV": -2.0}, "Ag 4d": {"electrons_per_atom": 9.8, "centre_eV": -4.83, "lower_mark_eV": -5.4, "upper_mark_eV": -2.8}, "Sn 5s": {"electrons_per_atom": 1.5, "centre_eV": -7.66, "lower_mark_eV": -8.9, "upper_mark_eV": -2.1}, "Sn 5p": {"electrons_per_atom": 3.0, "centre_eV": -2.88, "lower_mark_eV": -5.0, "upper_mark_eV": -0.4}}, "states_at_the_fermi_level_per_eV_per_atom": 0.45, "mean_states_per_eV_per_atom_in_ranges_from_the_fermi_level": {"−1.5 to 0 eV": 0.41, "−0.3 to 0 eV": 0.48, "0 to 0.3 eV": 0.46, "0 to 1.5 eV": 0.44}, "shares_at_the_fermi_level_percent": {"Sn 5p": 43, "Pd 4d": 23, "Ca 3d": 15, "Sn 5s": 3, "Ag 4d": 1, "the rest": 14}, "states_at_the_fermi_level_per_eV_per_atom_of_its_element": {"Ca 3d": 0.33, "Pd 4d": 0.26, "Ag 4d": 0.052, "Sn 5s": 0.048, "Sn 5p": 0.65}}, "structure": {"cell": {"a": 4.381, "c": 11.318}, "sites": [["Ca", "2g", 0, 0.5, 0.2562], ["Pd", "1a", 0, 0, 0], ["Pd", "1b", 0.5, 0.5, 0], ["Pd", "2g", 0, 0.5, 0.642], ["Ag", "1c", 0.5, 0.5, 0.5], ["Sn", "1d", 0, 0, 0.5], ["Sn", "2g", 0, 0.5, 0.8699]], "relaxed_in": "r²SCAN", "starting_structure": "a calculated one from the Alexandria database"}, "ground_state": {"method": "r²SCAN", "program": "our DFT code", "energy_above_hull_meV_per_atom": 49, "magnetic_order": "none"}, "notes_on_the_results": {"notes": ["Within 1.5 eV of the Fermi level the density of states, per eV and atom and averaged over about 0.1 eV, is highest (0.53) at −0.40 eV. Within 1.5 eV of the Fermi level it is lowest (0.28) at −1.30 eV."]}, "run_times": {"this_property": ["Our DFT code, r²SCAN single point with density of states, 2 runs (10 atoms, 256 k-points, 1,350-point k-mesh for the density of states): 30 to 66 s each on 16 vCPUs.", "Of these, the runs added for the analysis of the shells (methods run: r²SCAN) used 18 vCPU-minutes.", "Of these, the runs added for the analysis of the Fermi level (methods run: r²SCAN) used 8.0 vCPU-minutes.", "A calculation may also rest on runs that weren't added for it."]}}